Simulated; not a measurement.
{"formula": "Y3ScP4", "space_group": "Cmmm", "property": "orbital make-up of the electronic states", "method": {"name": "r²SCAN, with Löwdin's projections of the states", "program": "our DFT code", "known_error": "In our tests on 61 crystals, our DFT code and VASP agreed within 0.05 eV on a centre and 1 point on a share nine times in ten, but another choice of orbitals often changes a share by 10 to 60% of itself, and typically moves a centre by 0.1 eV, or by 0.3 for an early metal's d and 0.7 for a metal's p."}, "notes": ["Our DFT code projects the states on free atoms' orbitals, made orthogonal by Löwdin's method, and our own script averages over energy, so counts and shares are approximate.", "A shell's centre is the mean energy of the middle 80% of its filled states, over all its element's atoms, and its marks are the means around their 10% and 90% points. Its count includes its share of the bonds, so a formally empty shell has one too.", "Energies are from the Fermi level, and states are counted down to −17 eV. A shell may have gaps between its marks, so its centre is a mean and needn't be a level. Weight in a distant band can pull a mark far out, and the centre too.", "Densities of states are of both spins, and are converged to about 5%, except beside narrow peaks and in dips. Those at the Fermi level are averaged over about 0.1 eV, so beside a steep edge they take in its tail.", "The rest of the states lies in shells that aren't named, such as most elements' outer s, or in no orbital, as between the atoms. Most metals' empty p shells aren't projected on, so their neighbours' counts and shares take in part of that weight.", "The d shells of Y and Sc are wide enough to take in part of the neighbours' states, so their weight in the filled states and at the Fermi level can be too high."], "structure": {"cell": {"a": 7.912, "b": 11.195, "c": 3.96}, "sites": [["Y", "2a", 0, 0, 0], ["Y", "4f", 0.25, 0.25, 0.5], ["Sc", "2b", 0.5, 0, 0], ["P", "4h", 0.2598, 0, 0.5], ["P", "4i", 0, 0.2549, 0]], "relaxed_in": "r²SCAN", "starting_structure": "a calculated one from the Alexandria database"}, "values": {"filled_shells": {"Y 4d": {"electrons_per_atom": 2.0, "centre_eV": null, "lower_mark_eV": null, "upper_mark_eV": -1.3}, "Sc 3d": {"electrons_per_atom": 1.7, "centre_eV": null, "lower_mark_eV": null, "upper_mark_eV": -1.2}, "P 3p": {"electrons_per_atom": 4.0, "centre_eV": -2.27, "lower_mark_eV": -3.6, "upper_mark_eV": -1.1}}, "states_at_the_fermi_level_per_eV_per_atom": 0.08, "mean_states_per_eV_per_atom_in_ranges_from_the_fermi_level": {"−1.5 to 0 eV": 0.36, "−0.3 to 0 eV": 0.071, "0 to 0.3 eV": 0.08, "0 to 1.5 eV": 0.19}, "shares_at_the_fermi_level_percent": {"P 3p": 47, "Y 4d": 37, "Sc 3d": 13, "the rest": 3}, "states_at_the_fermi_level_per_eV_per_atom_of_its_element": {"Y 4d": 0.079, "Sc 3d": 0.082, "P 3p": 0.074}}, "ground_state": {"method": "r²SCAN", "program": "our DFT code", "energy_above_hull_meV_per_atom": 24, "magnetic_order": "none"}, "notes_on_the_results": {"notes": ["Part of Y 4d lies far down, among the s bands, which pull its lower mark down to −9.2 eV, and can pull its centre too, which comes out at −2.99 eV, so neither is given as a value.", "Part of Sc 3d lies far down, among the s bands, which pull its lower mark down to −6.8 eV, and can pull its centre too, which comes out at −2.25 eV, so neither is given as a value.", "Within 1.5 eV of the Fermi level the density of states, per eV and atom and averaged over about 0.1 eV, is highest (0.89) at the lower end of that range. Within 1.5 eV of the Fermi level it is lowest (0.067) at −0.05 eV."]}, "run_times": {"this_property": ["Our DFT code, r²SCAN single point with density of states (8 atoms, 324 k-points, 1,700-point k-mesh for the density of states): 17 s on 16 vCPUs (AMD EPYC)."]}}